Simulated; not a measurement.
{"material": "MgCu₂ on ZnS(110)", "family": "metallic compounds on III–V and II–VI semiconductors", "design": {"semiconductor": "ZnS", "face": "(110)", "contact": "MgCu2"}, "name": "MgCu₂ on ZnS(110)", "semiconductor": "ZnS", "semiconductor_face": "(110)", "contact": "MgCu2", "contact_structure": "relaxed from COD 1524810", "contact_space_group": "Fd-3m", "spin": "none, so any magnetic order is left out", "terminating_element": null, "segregated_element": null, "method": "Periodic cells of alternating semiconductor and contact, each with two interfaces and its own orientation of the contact, which takes the strain. The learned potential PET-MAD chose each cell's endings and arrangement. Our DFT code then relaxed all but the semiconductor's middle in r²SCAN (PAW, 480 eV). A barrier joins r²SCAN's Fermi level to the bulk's HSE06 band edges through the electrostatic potential in that middle, with spin–orbit coupling in the valence edge. It and the interface energy are means of the cell's two interfaces. The interface energy is against the bulk semiconductor and the strained contact, whose strain energy is the learned potential's, at the chemical potentials given, which are in the middle of any range that is left free, and against the pure element for any added atoms. That with no reservoir has each cell at the potentials that favour it least, of those that the two crystals allow. A relaxation has settled once its forces are under 0.12 eV/Å and the next step promises under 0.03 eV, or once they are under 0.35 eV/Å and two steps have gained under 0.03 eV.", "check_against_measurements": {"summary": "This method failed its comparison with measurements on such contacts. Against 47 published barriers of cleanly laid contacts on III–V crystals, nearly all pure metals and two on an antimony-covered face, it was 0.30 eV off (root mean square), and 0.19 eV too low on average. The difference between two contacts on one crystal was 0.22 eV off, which is worse than the 0.17 eV of predicting none, though the difference between two semiconductors under one metal did beat that. These compounds, the ordered alloys and interface energies are unchecked. So these values are this method's, and aren't known to be a real contact's.", "properties": {}}, "notes": ["every interface is clean and at 0 K; the search lets the outer 3 to 4 Å of each crystal mix, which for a reactive metal can take up most or all of the contact, as that may be only 11 Å thick", "the search is short and can miss the lowest arrangement, and the barriers have no image lowering or band bending", "the k-mesh is shifted to leave out the zone's centre, so states at a band's very edge aren't sampled; a negative barrier means that the Fermi level lies in the band, and its size is rough", "VASP supplied the band edges' small steps from the k-mesh to the true extrema, and the spin–orbit shift", "the comparison with measurements above has no II–VI crystal; in a separate one, electron barriers on ZnS, ZnTe and CdTe were nearly 0.4 eV too low"], "caution": "Some of these results are doubtful; see the notes after them.", "electron_barrier_eV": 1.39, "hole_barrier_eV": 1.97, "hse06_band_gap_eV": 3.36, "interface_energy_J_per_m2": -0.34, "interface_energy_with_no_reservoir_J_per_m2": 0.75, "values_are": "means over the cells", "cells_without_a_result": 0, "barrier_standard_error_eV": 0.14, "barrier_standard_error_is": "from the 0.14 eV by which such a contact's cells usually scatter", "chemical_potentials_against_the_elements_eV": {"Zn": -0.98, "S": -0.98, "Mg": -0.19, "Cu": -0.1}, "cells": [{"contact_face": "(110)", "contact_strains_percent": [-5.1, -5.1], "area_angstrom2": 61.6, "formula": "Cu43Mg24S44Zn36", "electron_barrier_eV": 1.39, "hole_barrier_eV": 1.97, "interface_energy_J_per_m2": -0.34, "rough_electron_barriers_at_the_semiconductors_upper_and_lower_faces_from_the_field_in_its_middle_eV": [1.28, 1.5], "k_mesh": [4, 4, 1], "largest_force_eV_per_angstrom": 0.041, "relaxation_settled": true, "thickest_mixed_layer_angstrom": 2.1, "contact_atoms": 67, "contact_atoms_over_3.6_angstrom_from_the_semiconductors": 40, "structure_from_the_learned_potential": {"lattice_angstrom": [[3.81, 5.388, 0.0], [-7.62, 5.388, 0.0], [2.938, 1.261, 41.063]], "species": ["Mg", "Mg", "Mg", "Mg", "Cu", "Cu", "Cu", "Cu", "Cu", "Cu", "Cu", "Cu", "Cu", "S", "Cu", "Cu", "Cu", "Mg", "Mg", "Mg", "S", "S", "Mg", "S", "S", "S", "Zn", "S", "Zn", "Zn", "Zn", "Zn", "Zn", "S", "S", "S", "S", "S", "S", "Zn", "Zn", "Zn", "S", "S", "S", "Zn", "Zn", "Zn", "S", "S", "S", "Zn", "Zn", "Zn", "S", "S", "S", "Zn", "Zn", "Zn", "S", "S", "S", "Zn", "Zn", "Zn", "S", "S", "S", "Zn", "Zn", "Zn", "S", "S", "S", "Zn", "Zn", "Zn", "S", "S", "S", "Zn", "Zn", "Zn", "Zn", "Zn", "Zn", "S", "S", "S", "S", "Zn", "Zn", "S", "S", "Zn", "Mg", "Mg", "S", "S", "S", "Mg", "Cu", "Mg", "Cu", "S", "Cu", "Cu", "Cu", "Cu", "Cu", "Mg", "Cu", "Cu", "Cu", "Cu", "Mg", "Mg", "Mg", "Cu", "Cu", "Cu", "Cu", "Cu", "Cu", "Mg", "Mg", "Cu", "Cu", "Mg", "Mg", "Cu", "Cu", "Cu", "Cu", "Cu", "Cu", "Mg", "Mg", "Cu", "Cu", "Mg", "Mg", "Cu", "Cu", "Cu", "Cu"], "cartesian_positions_angstrom": [[-3.76, 8.561, -16.001], [0.935, 3.107, -15.902], [-2.92, 5.766, -15.887], [0.017, 5.848, -15.844], [-1.415, 1.766, -15.774], [-7.098, 5.795, -15.814], [-3.363, 3.098, -15.68], [-5.223, 4.459, -15.591], [-1.369, 3.956, -14.536], [-5.182, 6.834, -14.544], [2.428, 4.869, -14.499], [-1.628, 7.585, -14.447], [0.133, 1.647, -13.743], [1.643, 6.885, -13.488], [-3.728, 8.327, -13.446], [-2.997, 5.851, -13.272], [-0.468, 5.792, -13.179], [-5.863, 4.989, -13.04], [-5.776, 8.057, -11.79], [-1.776, 7.782, -11.597], [-3.87, 4.308, -11.618], [-0.002, 4.25, -11.538], [-1.926, 2.824, -11.452], [-3.698, 9.43, -11.416], [-5.733, 6.8, -9.616], [1.901, 6.745, -9.518], [-3.853, 5.437, -9.531], [-1.883, 6.686, -9.457], [-3.795, 10.828, -9.479], [0.027, 5.36, -9.481], [-5.706, 8.074, -7.642], [-1.911, 2.698, -7.605], [-1.903, 8.092, -7.599], [-3.817, 4.055, -7.654], [-3.808, 9.435, -7.626], [0.01, 4.02, -7.604], [-1.905, 6.734, -5.712], [-5.71, 6.736, -5.733], [-1.908, 1.348, -5.712], [-3.809, 5.385, -5.718], [-7.619, 5.392, -5.708], [0.001, 5.388, -5.707], [-3.81, 4.041, -3.81], [-3.81, 9.429, -3.81], [0.0, 4.041, -3.81], [-1.905, 8.082, -3.81], [-5.715, 8.082, -3.81], [-1.905, 2.694, -3.81], [-1.905, 6.735, -1.905], [-5.715, 6.735, -1.905], [-1.905, 1.347, -1.905], [-3.81, 5.388, -1.905], [-3.81, 10.776, -1.905], [0.0, 5.388, -1.905], [-3.81, 4.041, 0.0], [-3.81, 9.429, 0.0], [0.0, 4.041, 0.0], [-1.905, 8.082, 0.0], [-5.715, 8.082, 0.0], [-1.905, 2.694, 0.0], [-1.905, 6.735, 1.905], [-5.715, 6.735, 1.905], [-1.905, 1.347, 1.905], [-3.81, 5.388, 1.905], [-7.62, 5.388, 1.905], [0.0, 5.388, 1.905], [-3.81, 4.041, 3.81], [-3.81, 9.429, 3.81], [0.0, 4.041, 3.81], [-1.905, 8.082, 3.81], [-5.715, 8.082, 3.81], [-1.905, 2.694, 3.81], [-1.902, 6.744, 5.741], [-5.714, 6.731, 5.711], [-1.905, 1.343, 5.715], [-3.804, 5.39, 5.707], [-7.618, 5.389, 5.702], [-0.004, 5.389, 5.71], [-3.806, 9.416, 7.603], [-3.802, 4.044, 7.623], [-0.006, 4.05, 7.634], [-5.723, 8.088, 7.595], [-1.9, 2.689, 7.608], [-1.896, 8.078, 7.659], [-3.795, 10.755, 9.49], [-3.804, 5.408, 9.501], [-0.012, 5.407, 9.528], [-5.722, 6.733, 9.499], [1.915, 6.717, 9.515], [-1.899, 6.761, 9.619], [-3.782, 9.366, 11.386], [-1.92, 2.726, 11.352], [-5.75, 8.124, 11.346], [-3.799, 4.087, 11.434], [-0.031, 4.06, 11.446], [-1.837, 8.065, 11.578], [-3.869, 10.797, 13.3], [-3.767, 5.604, 13.325], [1.785, 6.839, 13.318], [-5.771, 6.927, 13.351], [-1.772, 6.899, 13.702], [0.016, 4.931, 13.734], [1.699, 3.061, 15.003], [0.204, 7.494, 15.103], [-0.905, 1.605, 15.425], [-4.068, 4.504, 15.432], [-3.964, 9.798, 15.652], [-2.488, 7.74, 16.071], [-6.138, 6.317, 16.152], [1.324, 5.021, 16.238], [-1.982, 3.896, 16.28], [0.088, 3.004, 17.5], [1.487, 7.116, 17.495], [-0.434, 8.439, 17.5], [-2.396, 9.716, 17.57], [-0.43, 0.396, 17.597], [-3.736, 5.698, 17.609], [-0.799, 5.807, 17.632], [-4.723, 8.397, 17.648], [1.514, 5.087, 18.854], [-2.31, 7.696, 18.754], [-2.296, 3.708, 18.823], [-6.086, 6.37, 18.798], [-0.384, 4.385, 20.113], [-4.2, 7.069, 20.105], [-3.744, 9.751, 20.135], [0.093, 7.081, 20.129], [-2.292, 5.72, 20.111], [1.507, 3.025, 20.097], [-0.847, 1.706, 20.117], [-4.676, 4.378, 20.106], [-2.274, 3.706, 21.418], [-6.115, 6.391, 21.39], [-2.288, 7.746, 21.376], [1.509, 5.048, 21.418], [-0.378, 8.43, 22.674], [3.409, 5.717, 22.702], [0.074, 3.006, 22.695], [-3.724, 5.718, 22.61], [-2.306, 9.752, 22.668], [1.514, 7.077, 22.722], [-0.856, 5.732, 22.649], [-4.681, 8.416, 22.675], [-2.282, 7.686, 23.95], [1.463, 5.02, 23.983], [-6.096, 6.411, 23.967], [-2.28, 3.745, 24.021]]}, "structure_relaxed_in_r2scan": {"lattice_angstrom": [[3.81, 5.388, 0.0], [-7.62, 5.388, 0.0], [2.903, 1.262, 41.1]], "species": ["Mg", "Mg", "Mg", "Mg", "Cu", "Cu", "Cu", "Cu", "Cu", "Cu", "Cu", "Cu", "Cu", "S", "Cu", "Cu", "Cu", "Mg", "Mg", "Mg", "S", "S", "Mg", "S", "S", "S", "Zn", "S", "Zn", "Zn", "Zn", "Zn", "Zn", "S", "S", "S", "S", "S", "S", "Zn", "Zn", "Zn", "S", "S", "S", "Zn", "Zn", "Zn", "S", "S", "S", "Zn", "Zn", "Zn", "S", "S", "S", "Zn", "Zn", "Zn", "S", "S", "S", "Zn", "Zn", "Zn", "S", "S", "S", "Zn", "Zn", "Zn", "S", "S", "S", "Zn", "Zn", "Zn", "S", "S", "S", "Zn", "Zn", "Zn", "Zn", "Zn", "Zn", "S", "S", "S", "S", "Zn", "Zn", "S", "S", "Zn", "Mg", "Mg", "S", "S", "S", "Mg", "Cu", "Mg", "Cu", "S", "Cu", "Cu", "Cu", "Cu", "Cu", "Mg", "Cu", "Cu", "Cu", "Cu", "Mg", "Mg", "Mg", "Cu", "Cu", "Cu", "Cu", "Cu", "Cu", "Mg", "Mg", "Cu", "Cu", "Mg", "Mg", "Cu", "Cu", "Cu", "Cu", "Cu", "Cu", "Mg", "Mg", "Cu", "Cu", "Mg", "Mg", "Cu", "Cu", "Cu", "Cu"], "cartesian_positions_angstrom": [[-3.738, 8.567, -16.007], [0.952, 3.109, -15.915], [-2.911, 5.777, -15.896], [0.032, 5.864, -15.854], [-1.408, 1.778, -15.805], [-7.092, 5.805, -15.844], [-3.354, 3.116, -15.707], [-5.222, 4.46, -15.589], [-1.353, 3.949, -14.564], [-5.197, 6.824, -14.549], [2.459, 4.895, -14.525], [-1.598, 7.607, -14.435], [0.118, 1.671, -13.752], [1.637, 6.828, -13.483], [-3.727, 8.304, -13.45], [-3.005, 5.832, -13.301], [-0.488, 5.768, -13.164], [-5.848, 4.968, -13.048], [-5.785, 8.088, -11.792], [-1.767, 7.767, -11.586], [-3.868, 4.312, -11.581], [-0.029, 4.24, -11.5], [-1.946, 2.81, -11.468], [-3.687, 9.407, -11.406], [-5.736, 6.806, -9.604], [1.897, 6.738, -9.508], [-3.859, 5.434, -9.526], [-1.889, 6.686, -9.433], [-3.791, 10.819, -9.501], [0.017, 5.354, -9.473], [-5.707, 8.078, -7.65], [-1.915, 2.694, -7.612], [-1.908, 8.098, -7.601], [-3.818, 4.052, -7.635], [-3.81, 9.439, -7.62], [0.003, 4.017, -7.585], [-1.907, 6.737, -5.702], [-5.709, 6.74, -5.725], [-1.908, 1.348, -5.706], [-3.81, 5.388, -5.722], [-7.617, 5.394, -5.716], [-0.002, 5.392, -5.71], [-3.81, 4.041, -3.81], [-3.81, 9.429, -3.81], [0.0, 4.041, -3.81], [-1.905, 8.082, -3.81], [-5.715, 8.082, -3.81], [-1.905, 2.694, -3.81], [-1.905, 6.735, -1.905], [-5.715, 6.735, -1.905], [-1.905, 1.347, -1.905], [-3.81, 5.388, -1.905], [-3.81, 10.776, -1.905], [0.0, 5.388, -1.905], [-3.81, 4.041, 0.0], [-3.81, 9.429, 0.0], [0.0, 4.041, 0.0], [-1.905, 8.082, 0.0], [-5.715, 8.082, 0.0], [-1.905, 2.694, 0.0], [-1.905, 6.735, 1.905], [-5.715, 6.735, 1.905], [-1.905, 1.347, 1.905], [-3.81, 5.388, 1.905], [-7.62, 5.388, 1.905], [0.0, 5.388, 1.905], [-3.81, 4.041, 3.81], [-3.81, 9.429, 3.81], [0.0, 4.041, 3.81], [-1.905, 8.082, 3.81], [-5.715, 8.082, 3.81], [-1.905, 2.694, 3.81], [-1.902, 6.748, 5.735], [-5.712, 6.735, 5.706], [-1.904, 1.348, 5.712], [-3.802, 5.392, 5.711], [-7.617, 5.392, 5.705], [-0.004, 5.392, 5.714], [-3.804, 9.426, 7.598], [-3.799, 4.05, 7.618], [-0.003, 4.058, 7.628], [-5.721, 8.098, 7.594], [-1.897, 2.696, 7.613], [-1.895, 8.087, 7.658], [-3.794, 10.766, 9.496], [-3.798, 5.416, 9.5], [-0.012, 5.415, 9.536], [-5.717, 6.738, 9.479], [1.915, 6.724, 9.506], [-1.896, 6.771, 9.595], [-3.781, 9.376, 11.363], [-1.918, 2.723, 11.371], [-5.751, 8.127, 11.337], [-3.791, 4.102, 11.416], [-0.032, 4.064, 11.428], [-1.83, 8.082, 11.57], [-3.849, 10.779, 13.314], [-3.764, 5.645, 13.302], [1.805, 6.823, 13.308], [-5.78, 6.934, 13.316], [-1.767, 6.936, 13.66], [0.041, 4.918, 13.738], [1.71, 3.024, 15.008], [0.205, 7.49, 15.088], [-0.901, 1.583, 15.43], [-3.956, 4.517, 15.391], [-3.967, 9.805, 15.666], [-2.461, 7.787, 16.061], [-6.142, 6.314, 16.214], [1.315, 4.998, 16.228], [-1.963, 3.858, 16.286], [0.095, 2.984, 17.528], [1.491, 7.089, 17.488], [-0.433, 8.413, 17.526], [-2.383, 9.71, 17.604], [-0.431, 0.38, 17.611], [-3.741, 5.679, 17.595], [-0.796, 5.801, 17.62], [-4.725, 8.396, 17.653], [1.51, 5.054, 18.849], [-2.326, 7.684, 18.758], [-2.273, 3.695, 18.81], [-6.085, 6.372, 18.818], [-0.385, 4.383, 20.128], [-4.199, 7.053, 20.137], [-3.74, 9.743, 20.148], [0.099, 7.079, 20.125], [-2.295, 5.704, 20.102], [1.511, 3.02, 20.147], [-0.85, 1.703, 20.136], [-4.664, 4.375, 20.122], [-2.282, 3.704, 21.421], [-6.11, 6.379, 21.418], [-2.277, 7.727, 21.381], [1.506, 5.057, 21.423], [-0.386, 8.417, 22.69], [3.397, 5.729, 22.704], [0.063, 3.014, 22.714], [-3.72, 5.713, 22.65], [-2.32, 9.736, 22.668], [1.514, 7.086, 22.731], [-0.864, 5.737, 22.68], [-4.689, 8.417, 22.701], [-2.287, 7.703, 23.987], [1.457, 5.037, 24.014], [-6.118, 6.393, 23.997], [-2.299, 3.748, 24.037]]}}], "notes_on_the_results": {"notes": ["in cell 1 the two interfaces together are rich in the semiconductor's anions, as the search could choose among a face's endings and add atoms; a real contact with fewer to draw on could have another barrier", "in its cell the two crystals have mixed, so the interface isn't abrupt: the barrier there is that of the mixed layer found, and not of the contact's own crystal and face, and the interface energy includes the heat of that reaction, as far as this thin cell and short search let it go", "the search could add or remove atoms at the chemical potentials given, as if from a reservoir, and the interface energy includes what that gained; had the two crystals been their only source, with pure elements left over, the same cells would give 0.75 J/m², or less if those elements reacted in turn", "the calculated gap is 0.2 to 0.4 eV narrower than the measured one"]}, "run_times": ["structure search with the learned potential PET-MAD (147 atoms): 686 s on 16 vCPUs (AMD EPYC).", "r²SCAN relaxation in our DFT code (147 atoms): 178 s on 16 vCPUs (AMD EPYC).", "r²SCAN single point in our DFT code (147 atoms): 1,582 s on 16 vCPUs (Intel Xeon)."]}